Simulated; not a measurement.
{"formula": "HfSiP", "space_group": "P4/nmm", "property": "Bader charges", "method": {"name": "r²SCAN, with Bader's analysis of the density", "program": "our DFT code", "known_error": "In our tests on over 100 crystals, our DFT code's and VASP's mean charges of an element differed by 0.01 e in the median, and by about 0.3 e at most, in perchlorates, where our DFT code's match a calculation with all the electrons."}, "notes": ["A Bader charge is not an oxidation state: in a salt it's usually smaller, and in an alloy it also counts how the atoms share the space.", "Our own script averages the atoms' charges, and gives any maximum of the density on a bond between two like atoms of a non-metal or metalloid to those atoms.", "Electrons between the atoms, as in an electride, count as an atom's unless the density has a maximum there.", "The values leave out spin–orbit coupling."], "structure": {"origin_choice": 2, "cell": {"a": 3.514, "c": 8.11}, "sites": [["Hf", "2c", 0.25, 0.25, 0.2738], ["Si", "2a", 0.75, 0.25, 0], ["P", "2c", 0.25, 0.25, 0.6153]], "relaxed_in": "r²SCAN", "starting_structure": "a calculated one from the Alexandria database"}, "values": {"mean_charges_e": {"Hf": 1.73, "Si": -0.56, "P": -1.17}, "mean_basin_volumes_Å3": {"Hf": 12.7, "Si": 17.2, "P": 20.2}}, "ground_state": {"method": "r²SCAN", "program": "our DFT code", "energy_above_hull_meV_per_atom": 139, "magnetic_order": "none"}, "run_times": {"this_property": ["Our DFT code, r²SCAN single point with Bader charges (6 atoms, 864 k-points): 24 s on 4 vCPUs (Intel Xeon)."]}}